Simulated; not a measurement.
{"formula": "Sc3AuC", "space_group": "Pm-3m", "property": "Bader charges", "method": {"name": "r²SCAN, with Bader's analysis of the density", "program": "our DFT code", "known_error": "In our tests on over 100 crystals, our DFT code's and VASP's mean charges of an element differed by 0.01 e in the median, and by about 0.3 e at most, in perchlorates, where our DFT code's match a calculation with all the electrons."}, "notes": ["A Bader charge is not an oxidation state: in a salt it's usually smaller, and in an alloy it also counts how the atoms share the space.", "Our own script averages the atoms' charges, and gives any maximum of the density on a bond between two like atoms of a non-metal or metalloid to those atoms.", "Electrons between the atoms, as in an electride, count as an atom's unless the density has a maximum there.", "The values leave out spin–orbit coupling."], "caution": "The crystal's structure or ground state is in some doubt; see the notes after the results.", "structure": {"cell": {"a": 4.472}, "sites": [["Sc", "3c", 0, 0.5, 0.5], ["Au", "1a", 0, 0, 0], ["C", "1b", 0.5, 0.5, 0.5]], "relaxed_in": "r²SCAN", "starting_structure": "a calculated one from the Open Quantum Materials Database"}, "values": {"mean_charges_e": {"Sc": 1.62, "Au": -2.53, "C": -2.32}, "mean_basin_volumes_Å3": {"Sc": 11.3, "Au": 38.4, "C": 17.0}}, "ground_state": {"method": "r²SCAN", "program": "our DFT code", "energy_above_hull_meV_per_atom": 39, "magnetic_order": "ferromagnetic"}, "notes_on_the_results": {"notes": ["The remaining notes are on the crystal's structure and ground state.", "The crystal lies 39 meV per atom above another structure of this formula, one from OQMD in space group Pnma.", "DFT often gives a metal weak moments that the real one lacks, so this one's may not be real."]}, "run_times": {"this_property": ["Our DFT code, r²SCAN single point with Bader charges (5 atoms, 11×11×11 k-mesh, spin-polarised): 39 s on 4 vCPUs (Intel Xeon)."]}}